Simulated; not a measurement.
{"property": "adsorption energy", "adsorbate": "BuOH", "adsorbate_name": "butanol", "adsorbate_formula": "C4H10O", "surface": "bare W(110)", "series": ["Adsorption of water and the alcohols, ROH, on bare W(110), changing the group R", "Adsorption of butyl compounds, BuX, on bare W(110), changing the head group X", "Adsorption of BuOH on the close-packed faces of bare metals, changing the metal", "Adsorption of BuOH on the metals, nitrides and oxides that meet in selective deposition, changing the surface"], "definition": "The energy of the slab with one adsorbate, less those of the relaxed clean slab and the free adsorbate, so that a negative one means binding. It has no zero-point, thermal or spin–orbit term.", "method": "Plane-wave PAW DFT, with a dipole correction and Gaussian smearing of 0.2 eV, extrapolated to none. r²SCAN+rVV10 relaxed the slabs at a cutoff of 570 eV with a Γ-centred 3×3 mesh. rev-vdW-DF2 and vdW-DF2 each relaxed the lowest structure and its references again, with no search of its own (so a looser form may be lower in it) and with the slab scaled to its own lattice, at 510 eV (570 for vdW-DF2). The free adsorbate is in a box, at Γ with 0.01 eV of smearing, relaxed from a conformer that the learned potential OrbMol chose. The DFT code's cutoffs are the middle of a smooth edge, and its single points have its search for lower electronic states. The slab's runs have no spin.", "slab": "The slab was cut from the bulk crystal, with 4 atomic layers. The lowest 2 are held at the bulk's places. Its cell has 64 W, and one adsorbate on one side, which is 0.88 per nm².", "search": "The learned potential PET-MAD with D3 and another learned potential proposed poses from 240 starts and 48 further moves. DFT took a few steps in 10 trials, and went on to relax 3. The search was for the whole molecule, and didn't look for its reactions, whose products may lie much lower. Starts were put in contact, so a barrier may lie between the gas and a structure here.", "known_errors": "Against 16 measured energies of NH₃ and small organic molecules on Cu, Ag, Au and Pt, r²SCAN+rVV10 failed our check. It missed them by 0.22 eV on average (31% of their mean), always binding too strongly, and changes between like cases by 0.22 eV (42%). The other methods' errors in the energies were 11% in rev-vdW-DF2, 34% in vdW-DF2 and 55% in RPBE (4 cases). Against the RPA on its own structures, on Cu, Ru, Mo and TiN, r²SCAN+rVV10 bound molecules more strongly by 0.42 eV on average (44%, in 38 cases), and atoms and radicals by 0.45 eV (12%, in 17). rev-vdW-DF2 did so by 21% and 13%. In 70 random cases, two searches that were at least as thorough as this one differed by over 0.05 eV in five (by up to 1.2 eV, or about 50%), and in a sixth only one of them found a minimum with the molecule whole. So a lower structure is missed in a few per cent or more. In 25 cases, 1.3 to 2 times the area moved the energy by 0.02 eV on average (1%), and 0.19 at most. On ten metallic faces two more held layers moved CO's and O's energies by 0.06 eV on average (2%), and by 0.13 at most.", "adsorption_energy_eV": {"r²SCAN+rVV10": -1.37, "rev-vdW-DF2": -1.16, "vdW-DF2": -0.88}, "agreement": "The 3 functionals agree on the sign. They span 0.49 eV, or 36% of r²SCAN+rVV10's value.", "log10_of_the_desorption_rate_per_s": {"about": "Only an estimate, which takes the binding energy for the barrier. Its prefactor of 1e16 per second is assumed, and could be off by two or three powers of ten. Each 0.1 eV of error in the energy is about another, and r²SCAN+rVV10 mostly binds too strongly, so the true rate is probably higher, and may lie outside the range. A reaction may come first.", "150 °C": {"r²SCAN+rVV10": 0, "range_over_the_functionals": [0, 6]}, "300 °C": {"r²SCAN+rVV10": 4, "range_over_the_functionals": [4, 8]}}, "in_r²SCAN+rVV10": {"geometry": {"about": "A bond here is a distance within 0.4 Å of the sum of two covalent radii, or 0.3 Å with H.", "binding": "Its O is bonded to 1 W of the surface.", "bonds_to_the_surface": {"adsorbate O (which had bonds to 1 C and 1 H) to surface W": {"ang": [2.2], "bond_index_ICOBI": [0.32]}}, "height_of_its_lowest_O_over_the_outermost_W_ang": 2.3, "its_most_changed_bonds_free_and_adsorbed_ang": {"C–O": [[1.427, 1.458]], "C–H": [[1.095, 1.106], [1.092, 1.102], [1.098, 1.091], [1.099, 1.093]]}, "angles_free_and_adsorbed_deg": {"at its bonded O": [[108.3], [111.3]]}, "largest_move_in_the_slab_but_for_H_ang": {"W": 0.11}, "shortest_distance_to_its_periodic_images_ang": 5.55}, "parts_of_the_energy_eV": {"straining_the_slab": 0.1, "straining_the_adsorbate": 0.06, "between_its_periodic_images_without_the_slab": 0.0, "joining_the_two_in_those_shapes": -1.53}, "rVV10's_term_within_the_whole_eV": -0.47, "bader_charges_e": {"net_on_the_adsorbate's_atoms": -0.04, "at_its_closest_bonds_before_and_after": {"adsorbate O (which had bonds to 1 C and 1 H)": [-1.12, -1.18], "surface W": [-0.06, 0.23]}}, "dipole_of_the_free_adsorbate_debye": 1.44, "work_function_clean_and_covered_eV": [4.99, 3.89], "d_band_centre_of_the_clean_site_from_the_fermi_level_eV": {"W": 0.0}, "other_relaxed_structures": [{"binding": "Its O is bonded to 1 W of the surface.", "closest_bonds": ["adsorbate O (which had bonds to 1 C and 1 H) to surface W, 2.22 Å"], "energy_from_the_same_zero_eV": -1.34}, {"binding": "Its O is bonded to 1 W of the surface.", "closest_bonds": ["adsorbate O (which had bonds to 1 C and 1 H) to surface W, 2.25 Å"], "energy_from_the_same_zero_eV": -1.3}], "structure": {"about": "In Å, from the slab's nearest atom, with z along the outward normal.", "cell_ang": [[10.951, 0.0, 0.0], [-3.65, 10.325, 0.0], [0.0, 0.0, 28.0]], "adsorbate": ["C 3.24 -2.46 3.75", "C 1.90 -1.76 3.63", "C 2.05 -0.27 3.36", "C 0.75 0.48 3.23", "O -0.11 -0.08 2.20", "H 3.82 -2.07 4.59", "H 3.12 -3.54 3.89", "H 3.84 -2.32 2.84", "H 1.30 -1.91 4.54", "H 1.34 -2.23 2.81", "H 2.64 0.20 4.16", "H 2.65 -0.13 2.44", "H 0.18 0.46 4.16", "H 0.91 1.52 2.92", "H -0.43 -0.95 2.44"], "nearest_atoms_of_the_slab": ["W 0.00 0.00 0.00", "W 2.75 0.00 -0.13", "W 3.65 -2.59 -0.11", "W 0.91 -2.61 -0.13", "W -1.83 -2.61 -0.12", "W 1.84 2.59 -0.12", "W -2.75 -0.02 -0.13", "W -0.90 2.59 -0.13", "W 5.48 -0.01 -0.11", "W 6.39 -2.59 -0.11"]}}, "as_the_other_functionals_relaxed_it": {"rev-vdW-DF2": {"lattice_longer_by_percent": 0.3, "bond_from_its_O_to_W_ang": 2.22}, "vdW-DF2": {"lattice_longer_by_percent": 2.7, "bond_from_its_O_to_W_ang": 2.32}}, "orbital_levels_from_the_vacuum_eV": {"about": "An empty level within 1.2 eV of the vacuum is left out.", "r²SCAN+rVV10": {"free_adsorbate": {"highest_filled": -6.48}}}, "runs_below": "They are those on the slab with its adsorbate, and any that ran out of memory. The references' had like inputs, and are left out with their warnings. The first steps were stopped after six on purpose, which the DFT code can call a failure.", "run_times": ["relaxations with a learned potential, and not DFT (79 atoms): 27 s on one shared H100.", "search for poses with the learned potential PET-MAD-S 1.6.0 and D3 (79 atoms): 889 s on 16 vCPUs (AMD EPYC).", "r²SCAN+rVV10 first steps from several poses in the DFT code, 3 runs (79 atoms): 1,215 to 2,299 s each on 8 vCPUs (AMD EPYC).", "r²SCAN+rVV10 relaxation, 3 runs (79 atoms): 236 to 1,201 s each on 8 vCPUs (AMD EPYC).", "run in the DFT code that needed more memory, 2 runs: 329 to 649 s each on 8 vCPUs (AMD EPYC).", "r²SCAN+rVV10 single point (79 atoms): 518 s on 16 vCPUs (AMD EPYC).", "r²SCAN+rVV10 single point, 2 runs (79 atoms): 475 to 531 s each on 8 vCPUs (AMD EPYC).", "rev-vdW-DF2 relaxation (79 atoms): 951 s on 8 vCPUs (AMD EPYC).", "rev-vdW-DF2 single point (79 atoms): 130 s on 8 vCPUs (AMD EPYC).", "vdW-DF2 relaxation (79 atoms): 1,730 s on 8 vCPUs (AMD EPYC).", "vdW-DF2 single point (79 atoms): 100 s on 16 vCPUs (AMD EPYC)."]}